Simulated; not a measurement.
{"formula": "GdCrO3", "space_group": "Pnma", "property": "Mössbauer parameters", "of": {"nucleus": "155Gd"}, "method": {"name": "r²SCAN", "program": "dft", "known_error": "In our tests its isomer shifts missed 17 measured ones by 0.02 mm/s on average, of a range of 0.7."}, "notes": ["The parameters are for atoms at rest. Velocities are for the γ ray of 86.5 keV. They are calculated without the U, on the structure and in the magnetic order that r²SCAN+U gave. The coupling is eQVzz, for the ground level's tabulated quadrupole moment Q of +1270 mb (Stone, IAEA, INDC(NDS)-0833, 2021).", "The isomer shift is against a source in SmPd₃, from the density at the nucleus by a straight line that is fitted to the measured shifts of 17 sites. Thirteen of those sites are in closely related silicides, and none is in an oxide. In our tests on three metals, Vzz was 0.4 to 1.6 times the measured one.", "Spin–orbit coupling is left out, which can move the gradients at and beside Gd. In our tests it moved some heavy elements' by next to nothing, and Bi's in Bi₂Se₃ by over half.", "The gradients are those of the magnetic state, whose order, uneven filling of the orbitals or slight distortion can give a site a gradient or an asymmetry that the structure's symmetry forbids.", "The remaining notes are on the crystal's structure and ground state.", "In our tests on oxides, the gap in r²SCAN with a U missed measured ones by 0.5 eV on average, and was about as often too wide as too narrow.", "r²SCAN+U can choose the wrong magnetic order, or give one to a crystal that really has none."], "caution": "The crystal's structure or ground state is in some doubt; see the notes after the results.", "values": {"sites": {"Gd": {"isomer_shift_mm_per_s": 0.55, "quadrupole_coupling_mm_per_s": -6.02, "Vzz_1e21_V_per_m2": -13.7, "asymmetry": 0.01, "Vzz_axis": "at 64° to its shortest bond (to O)"}}}, "structure": {"cell": {"a": 5.536, "b": 7.611, "c": 5.311}, "sites": [["Gd", "4c", 0.0607, 0.25, 0.4848], ["Cr", "4a", 0, 0, 0], ["O", "4c", 0.4705, 0.25, 0.597], ["O", "8d", 0.2019, 0.5503, 0.6986]], "relaxed_in": "r²SCAN+U (U = 1 eV on Cr)", "starting_structure": "a measured one from the Crystallography Open Database"}, "ground_state": {"method": "r²SCAN+U", "program": "dft", "energy_above_hull_meV_per_atom": 0, "magnetic_order": "antiferromagnetic", "kind_of_order_is_decided_in_this_method": false}, "notes_on_the_results": {"notes": ["No hyperfine field is given, since in our tests at Eu and Gd its contact part was 3 to 8 times the whole measured field.", "The remaining notes are on the crystal's structure and ground state.", "The magnetic order is undecided, since the lowest states are too close to rank with confidence."]}, "run_times": {"this_property": ["r²SCAN single point (20 atoms, 36 k-points, spin-polarised): 27 s on 4 vCPUs (AMD EPYC).", "r²SCAN single point (20 atoms, 200 k-points, spin-polarised): 37 s on 16 vCPUs (AMD EPYC).", "r²SCAN single point with electric field gradients (20 atoms, 200 k-points, spin-polarised): 73 s on 16 vCPUs (AMD EPYC).", "Together these used 31 vCPU-minutes."]}}